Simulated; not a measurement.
{"formula": "Ni2AlSi", "space_group": "P6_3/mmc", "property": "electric field gradients and quadrupole couplings", "method": {"name": "r²SCAN", "program": "our DFT code", "known_error": "In our tests on 74 crystals, 83 quadrupole couplings of various elements lay typically 10% from the measured ones, and within 25% four times in five, though small ones can be far off."}, "notes": ["The gradients are for atoms at rest. Vzz is the tensor's principal value of largest size. A coupling is the size of eQVzz/h, for the isotope's tabulated quadrupole moment Q (Stone, IAEA, INDC(NDS)-0833, 2021).", "The gradient at Ni is less sure than the known error says. In our repeats of gradients over 0.3 × 10²¹ V/m² that passed our other checks, our DFT code's and VASP's sizes differed by over a quarter at 17 of 48 sites of Ni and 12 of 44 of Ir, against 4% of all others."], "caution": "Some of these results are doubtful; see the notes after them.", "structure": {"cell": {"a": 3.826, "c": 7.564}, "sites": [["Ni", "4f", "1/3", "2/3", 0.5831], ["Al", "2c", "1/3", "2/3", 0.25], ["Si", "2a", 0, 0, 0]], "relaxed_in": "r²SCAN", "starting_structure": "a calculated one from the Alexandria database"}, "values": {"sites": {"Ni": {"Vzz_1e21_V_per_m2": -2.99, "asymmetry": 0.0, "isotope": "61Ni", "quadrupole_coupling_size_MHz": 11.7, "highest_NQR_line_MHz": 5.86}, "Al": {"Vzz_1e21_V_per_m2": -0.5, "asymmetry": 0.0, "Vzz_axis": "along c (towards a neighbouring Ni)", "isotope": "27Al", "quadrupole_coupling_size_MHz": 1.76, "highest_NQR_line_MHz": 0.527}, "Si": {"Vzz_1e21_V_per_m2": 7.01, "asymmetry": 0.0}}}, "ground_state": {"method": "r²SCAN", "program": "our DFT code", "energy_above_hull_meV_per_atom": 0, "magnetic_order": "none"}, "notes_on_the_results": {"notes": ["By Löwdin's projections, Al's p orbital along the axis of Vzz holds 0.81 electrons, and the two across it 0.80 each on average. These counts move charge from anions to cations, so they compare only between sites with like neighbours, and to about 0.03 electron. In our tests an imbalance of under 0.2 electron followed the gradient poorly.", "At Ni and Si, a coarser mesh of k-points may change the gradient by up to a quarter, or by 0.04 × 10²¹ V/m² where it is small."]}, "run_times": {"this_property": ["Our DFT code, r²SCAN single point with electric field gradients (8 atoms, 4,851 k-points): 10 s on 16 vCPUs (AMD EPYC).", "Our DFT code, r²SCAN single point with electric field gradients (8 atoms, 2,601 k-points): 17 s on 4 vCPUs (AMD EPYC).", "Our DFT code, r²SCAN single point (8 atoms, 1,183 k-points): 13 s on 4 vCPUs (AMD EPYC).", "Together these used 4.7 vCPU-minutes."]}}